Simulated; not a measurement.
{"material": "amorphous MgZnO₂ on Si", "family": "amorphous insulators on silicon, germanium and other cubic channels", "design": {"channel": "Si", "host": "Zn", "guest": "Mg", "share": 0.5, "nitrogen": 0}, "what": "one periodic stack of amorphous MgZnO₂ and Si(001), with two interfaces", "formula": "Mg38Zn38O92Si88", "method": "A stack is periodic, with two abrupt interfaces on Si(001), and has no native oxide, interlayer, hydrogen or fixed charge. The insulator has just enough extra anions to take the electrons of the faces' cut bonds. The insulator was melted and quenched between the faces by the learned potential PET-MAD, with every mass set to 25 u, under restraints that keep the channel whole, its back bonds free of anions, the anions apart and the film unpolarised. Then r²SCAN relaxed it for up to about eight steps at one k-point, with the channel's inner planes held, and lined up the two sides by the potentials at their atoms. The insulator's edges are medians over 6 cells of the glass alone, which PET-MAD quenched and r²SCAN relaxed. They are from PBE0 with 1/ε∞ of exact exchange, in one snapshot of PET-MAD's zero-point and 300 K vibrations. The channel's edges are HSE06's at r²SCAN's lattice, with the valence edge raised as spin–orbit coupling raises r²SCAN's. The code is our DFT code, but for the channel's lattice and spin–orbit shift and the glass's ε∞, which are VASP's.", "check_against_measurements": {"summary": "This method failed its check, against internal photoemission from one group on 12 channels and photoemission from seven groups on silicon. Between channels, a change in the insulator's conduction edge over the channel's valence edge was 0.68 eV off (root mean square), where 0.5 was allowed and predicting no change gives 0.70. A change of insulator was 0.69 eV off for electrons, against 0.64, and 0.87 for holes, against 0.92. Without silica, both were about twice as far off as predicting no change. Against internal photoemission, the conduction edges of insulators other than silica lay 0.5 eV too low on silicon, on average, and 0.5 eV too high on germanium. Barriers for holes were 0.7 eV too high on average, and Al₂O₃'s and HfO₂'s on silicon 0.9 to 2.3 eV too high. Nine of the alloy channels weren't compared, SiGe among them. The channel's gap, which the barrier for electrons subtracts, is unchecked, as are the density, the permittivity and the bonds.", "properties": {}}, "caveats": ["The potential feels no long-range field, and it sets where the ions near the interface end up, and so the interface's dipole. Melting eight pairs again in r²SCAN moved their mean barriers by up to 0.7 eV, and the standard errors leave that out.", "A stack has a gap if r²SCAN gives it over 0.3 eV at its one k-point. The others are averaged in, and the mean is unsound if they are the majority.", "By our own rule, a cell is partly crystallised if its cations' strongest Bragg peak is over half a perfect crystal's. Glassy ones have 0.15 to 0.4 of it, and some lie between.", "The hybrid's gaps of these glasses can miss those of real films by about 2 eV either way. Silica's is 9.9 eV against a measured 8.9 (Afanas'ev and Stesmans, 2000)."], "against_photoemission": "This very pair wasn't compared. In the check's MgO on Si, the insulator's conduction edge over the channel's valence edge is 0.80 eV below one group's measured value, and the barrier for holes is 0.31 eV above what follows from that group's gap of the insulator. This design may miss by another amount.", "this_stack": {"electron_barrier_ev": -0.555, "hole_barrier_ev": 3.467, "r2scan_gap_at_one_k_point_ev": 0.049}, "mean_of_all_stacks": {"electron_barrier_ev": -0.183, "hole_barrier_ev": 3.095, "percent_with_a_gap": 50.0}, "partly_crystallised": false, "strongest_bragg_peak_of_the_cations": 0.27, "mean_atom_of_the_channel_faces": {"bonds_to_insulator_anions": 2.062, "bonds_to_insulator_cations": 0.062, "bonds_along_the_face": 0.0, "share_with_under_four_bonds": 0.0}, "largest_force_left_ev_angstrom": 0.559, "quench_ps": 14.7, "structure_from_learned_potential": {"lattice_angstrom": [[10.88, 0.0, 0.0], [0.0, 10.88, 0.0], [0.0, 0.0, 33.478]], "sites_fractional": [["Si", 0.0154, 0.0249, 0.4134], ["Si", 0.2227, 0.2344, 0.4041], ["Si", 0.9784, 0.4868, 0.4058], ["Si", 0.2775, 0.7867, 0.4058], ["Si", 0.5015, 0.0139, 0.4082], ["Si", 0.722, 0.2333, 0.4071], ["Si", 0.5297, 0.5142, 0.4088], ["Si", 0.7346, 0.7241, 0.4077], ["Si", 0.1219, 0.381, 0.3652], ["Si", 0.3726, 0.1283, 0.3659], ["Si", 0.1205, 0.8819, 0.3686], ["Si", 0.3778, 0.6251, 0.37], ["Si", 0.6261, 0.3761, 0.365], ["Si", 0.8742, 0.127, 0.3697], ["Si", 0.6254, 0.8761, 0.3698], ["Si", 0.874, 0.6261, 0.3644], ["Si", 0.9974, 0.25, 0.3261], ["Si", 0.2479, 0.0011, 0.3256], ["Si", 0.0011, 0.7538, 0.3262], ["Si", 0.2538, 0.503, 0.3265], ["Si", 0.4976, 0.2525, 0.3252], ["Si", 0.7524, 0.9981, 0.3276], ["Si", 0.5022, 0.7504, 0.3272], ["Si", 0.7512, 0.4998, 0.3243], ["Si", 0.125, 0.125, 0.2844], ["Si", 0.375, 0.375, 0.2844], ["Si", 0.125, 0.625, 0.2844], ["Si", 0.375, 0.875, 0.2844], ["Si", 0.625, 0.125, 0.2844], ["Si", 0.875, 0.375, 0.2844], ["Si", 0.625, 0.625, 0.2844], ["Si", 0.875, 0.875, 0.2844], ["Si", 0.0, 0.0, 0.2437], ["Si", 0.25, 0.25, 0.2437], ["Si", 0.0, 0.5, 0.2437], ["Si", 0.25, 0.75, 0.2437], ["Si", 0.5, 0.0, 0.2437], ["Si", 0.75, 0.25, 0.2437], ["Si", 0.5, 0.5, 0.2437], ["Si", 0.75, 0.75, 0.2437], ["Si", 0.125, 0.375, 0.2031], ["Si", 0.375, 0.125, 0.2031], ["Si", 0.125, 0.875, 0.2031], ["Si", 0.375, 0.625, 0.2031], ["Si", 0.625, 0.375, 0.2031], ["Si", 0.875, 0.125, 0.2031], ["Si", 0.625, 0.875, 0.2031], ["Si", 0.875, 0.625, 0.2031], ["Si", 0.0, 0.25, 0.1625], ["Si", 0.25, 0.0, 0.1625], ["Si", 0.0, 0.75, 0.1625], ["Si", 0.25, 0.5, 0.1625], ["Si", 0.5, 0.25, 0.1625], ["Si", 0.75, 0.0, 0.1625], ["Si", 0.5, 0.75, 0.1625], ["Si", 0.75, 0.5, 0.1625], ["Si", 0.125, 0.125, 0.1219], ["Si", 0.375, 0.375, 0.1219], ["Si", 0.125, 0.625, 0.1219], ["Si", 0.375, 0.875, 0.1219], ["Si", 0.625, 0.125, 0.1219], ["Si", 0.875, 0.375, 0.1219], ["Si", 0.625, 0.625, 0.1219], ["Si", 0.875, 0.875, 0.1219], ["Si", 0.9992, 0.9984, 0.0784], ["Si", 0.2534, 0.2464, 0.0811], ["Si", 0.005, 0.4957, 0.0827], ["Si", 0.2451, 0.7515, 0.0807], ["Si", 0.5044, 0.9957, 0.0815], ["Si", 0.7496, 0.2486, 0.0786], ["Si", 0.5022, 0.4974, 0.0796], ["Si", 0.7503, 0.7491, 0.0804], ["Si", 0.1294, 0.3713, 0.0412], ["Si", 0.3791, 0.1195, 0.0416], ["Si", 0.1203, 0.8704, 0.0361], ["Si", 0.371, 0.6232, 0.0417], ["Si", 0.6225, 0.3727, 0.0359], ["Si", 0.8747, 0.1206, 0.0356], ["Si", 0.6243, 0.8697, 0.0384], ["Si", 0.8765, 0.6165, 0.0434], ["Si", 0.989, 0.2713, 0.999], ["Si", 0.274, 0.9801, 0.0], ["Si", 0.015, 0.7081, 0.9991], ["Si", 0.236, 0.512, 0.9995], ["Si", 0.5129, 0.2228, 0.9968], ["Si", 0.7219, 0.0142, 0.9955], ["Si", 0.4729, 0.7628, 0.0005], ["Si", 0.778, 0.4787, 0.9996], ["Mg", 0.6267, 0.3859, 0.4942], ["O", 0.9183, 0.0594, 0.6422], ["Zn", 0.5579, 0.7366, 0.8423], ["O", 0.9132, 0.6085, 0.7804], ["O", 0.7842, 0.3667, 0.6789], ["O", 0.5016, 0.0696, 0.8838], ["O", 0.4211, 0.8262, 0.8186], ["Zn", 0.904, 0.5608, 0.92], ["Mg", 0.876, 0.6253, 0.4863], ["O", 0.6213, 0.1204, 0.4089], ["Zn", 0.0506, 0.6973, 0.5647], ["Mg", 0.1524, 0.8492, 0.8834], ["Mg", 0.5378, 0.813, 0.6324], ["Mg", 0.1457, 0.3631, 0.9233], ["Mg", 0.4482, 0.3481, 0.7229], ["O", 0.017, 0.7373, 0.5067], ["O", 0.7932, 0.2011, 0.7649], ["Mg", 0.0067, 0.7421, 0.6595], ["Mg", 0.2272, 0.4476, 0.5532], ["Zn", 0.7449, 0.0258, 0.6359], ["O", 0.1081, 0.3522, 0.6554], ["O", 0.9681, 0.988, 0.4582], ["O", 0.0604, 0.2397, 0.958], ["O", 0.0623, 0.2916, 0.8097], ["Zn", 0.2559, 0.853, 0.7056], ["O", 0.1417, 0.1015, 0.5986], ["Zn", 0.638, 0.4681, 0.8599], ["Zn", 0.6867, 0.3268, 0.796], ["Mg", 0.9498, 0.3366, 0.8569], ["Zn", 0.8148, 0.842, 0.5745], ["O", 0.2151, 0.5552, 0.8078], ["Zn", 0.3389, 0.4204, 0.4735], ["Mg", 0.8637, 0.8713, 0.4879], ["Mg", 0.2669, 0.032, 0.6356], ["O", 0.6316, 0.9318, 0.6701], ["Zn", 0.8862, 0.8664, 0.9356], ["Zn", 0.8826, 0.6641, 0.7275], ["O", 0.9476, 0.78, 0.6058], ["Zn", 0.6179, 0.1185, 0.4804], ["O", 0.5681, 0.6406, 0.6505], ["O", 0.4498, 0.6813, 0.7476], ["Zn", 0.2615, 0.0904, 0.7537], ["Mg", 0.6331, 0.1864, 0.8619], ["O", 0.884, 0.3756, 0.9881], ["Zn", 0.319, 0.6944, 0.7893], ["Zn", 0.6239, 0.8565, 0.5246], ["Mg", 0.6399, 0.637, 0.9226], ["O", 0.2727, 0.2832, 0.5307], ["O", 0.6314, 0.6195, 0.4214], ["Zn", 0.7557, 0.0335, 0.7917], ["Mg", 0.6049, 0.5836, 0.7577], ["O", 0.7807, 0.5879, 0.8797], ["O", 0.3699, 0.7976, 0.6634], ["O", 0.2393, 0.7655, 0.4527], ["Mg", 0.0944, 0.087, 0.9237], ["Zn", 0.7492, 0.3262, 0.6211], ["Zn", 0.2702, 0.722, 0.62], ["O", 0.0809, 0.7611, 0.8346], ["O", 0.1236, 0.1311, 0.4245], ["Zn", 0.1031, 0.9007, 0.5187], ["O", 0.6205, 0.788, 0.8907], ["Zn", 0.892, 0.0953, 0.5142], ["Mg", 0.9216, 0.0389, 0.8601], ["Mg", 0.7266, 0.5576, 0.6644], ["Zn", 0.4411, 0.6425, 0.69], ["Zn", 0.2664, 0.1208, 0.5575], ["O", 0.2955, 0.1041, 0.8103], ["O", 0.3611, 0.4682, 0.6864], ["O", 0.3801, 0.8943, 0.4128], ["O", 0.5488, 0.2001, 0.705], ["Zn", 0.3025, 0.3541, 0.6403], ["Mg", 0.164, 0.188, 0.4869], ["Mg", 0.5124, 0.5486, 0.6028], ["Zn", 0.4987, 0.181, 0.6497], ["O", 0.6329, 0.6022, 0.8146], ["Zn", 0.6366, 0.9566, 0.8952], ["O", 0.2758, 0.2747, 0.893], ["Mg", 0.4294, 0.6421, 0.5259], ["O", 0.5343, 0.3003, 0.8302], ["Zn", 0.0697, 0.8886, 0.7933], ["Mg", 0.0184, 0.4927, 0.6223], ["Mg", 0.36, 0.8674, 0.5615], ["O", 0.2307, 0.0182, 0.5073], ["O", 0.139, 0.9145, 0.6619], ["Zn", 0.4135, 0.3731, 0.9135], ["O", 0.2803, 0.4727, 0.9539], ["O", 0.622, 0.1225, 0.9873], ["O", 0.3993, 0.0282, 0.5878], ["O", 0.7577, 0.7262, 0.5308], ["Zn", 0.4487, 0.3319, 0.5508], ["Mg", 0.8823, 0.3419, 0.4699], ["O", 0.1254, 0.6108, 0.9907], ["O", 0.5053, 0.6879, 0.9604], ["Mg", 0.3549, 0.9147, 0.4733], ["O", 0.4206, 0.7054, 0.5847], ["O", 0.9498, 0.7178, 0.9548], ["Mg", 0.1468, 0.6017, 0.8631], ["O", 0.451, 0.2481, 0.9536], ["O", 0.2796, 0.55, 0.507], ["Zn", 0.1726, 0.3986, 0.7823], ["O", 0.9205, 0.5774, 0.6716], ["Zn", 0.1745, 0.1788, 0.8499], ["O", 0.0366, 0.4732, 0.8908], ["O", 0.0935, 0.4346, 0.7301], ["Mg", 0.7019, 0.2772, 0.7196], ["O", 0.369, 0.4272, 0.5935], ["O", 0.6953, 0.4915, 0.6051], ["O", 0.9178, 0.3354, 0.6004], ["O", 0.6515, 0.9152, 0.5864], ["Zn", 0.8153, 0.6187, 0.8258], ["Mg", 0.0802, 0.6534, 0.7858], ["O", 0.326, 0.1892, 0.6608], ["O", 0.1453, 0.6235, 0.6445], ["O", 0.9853, 0.2448, 0.5065], ["O", 0.2351, 0.0126, 0.8817], ["O", 0.5079, 0.5143, 0.8989], ["O", 0.2575, 0.2928, 0.4478], ["O", 0.0901, 0.1199, 0.7283], ["O", 0.245, 0.7019, 0.8971], ["O", 0.0146, 0.5398, 0.4511], ["O", 0.0007, 0.94, 0.9028], ["Zn", 0.378, 0.9809, 0.8473], ["O", 0.5005, 0.4441, 0.4516], ["Zn", 0.5406, 0.0248, 0.7118], ["O", 0.2364, 0.0503, 0.9598], ["O", 0.1739, 0.7868, 0.7558], ["Mg", 0.189, 0.5183, 0.6888], ["Zn", 0.395, 0.2486, 0.8055], ["O", 0.0154, 0.1819, 0.879], ["Mg", 0.0186, 0.207, 0.6234], ["O", 0.882, 0.3772, 0.415], ["O", 0.3759, 0.8732, 0.9882], ["O", 0.9523, 0.0122, 0.8011], ["O", 0.9471, 0.9568, 0.5458], ["Zn", 0.7146, 0.5608, 0.5526], ["O", 0.6041, 0.4043, 0.7498], ["Zn", 0.1714, 0.2678, 0.7066], ["Mg", 0.3729, 0.6246, 0.9251], ["O", 0.7219, 0.2623, 0.4577], ["O", 0.5437, 0.5017, 0.5353], ["O", 0.7091, 0.6615, 0.7176], ["O", 0.7415, 0.0447, 0.8512], ["O", 0.6476, 0.9391, 0.7557], ["Mg", 0.0408, 0.9466, 0.6016], ["O", 0.7489, 0.9599, 0.9504], ["O", 0.1847, 0.8279, 0.5736], ["Mg", 0.1444, 0.6391, 0.4779], ["O", 0.9114, 0.8346, 0.7039], ["Mg", 0.5743, 0.0844, 0.5703], ["O", 0.8082, 0.7524, 0.4489], ["Mg", 0.9455, 0.417, 0.6972], ["Mg", 0.7275, 0.8415, 0.711], ["Zn", 0.9421, 0.3838, 0.5464], ["O", 0.5698, 0.2258, 0.5288], ["Mg", 0.3558, 0.1181, 0.9181], ["O", 0.3765, 0.9715, 0.7317], ["Mg", 0.0024, 0.9916, 0.6917], ["O", 0.7311, 0.9992, 0.5051], ["O", 0.4542, 0.8204, 0.5131], ["Zn", 0.4861, 0.858, 0.7646], ["O", 0.7522, 0.5448, 0.9574], ["O", 0.0641, 0.5146, 0.565], ["Mg", 0.9773, 0.1736, 0.7746], ["O", 0.4833, 0.0309, 0.4577], ["O", 0.3055, 0.2872, 0.7539], ["O", 0.7635, 0.3324, 0.8494], ["O", 0.6422, 0.1755, 0.6176], ["O", 0.8107, 0.4622, 0.5097]]}, "structure_after_r2scan": {"lattice_angstrom": [[10.88, 0.0, 0.0], [0.0, 10.88, 0.0], [0.0, 0.0, 33.478]], "sites_fractional": [["Si", 0.018, 0.0282, 0.4123], ["Si", 0.225, 0.2369, 0.4034], ["Si", 0.9784, 0.4883, 0.4049], ["Si", 0.2796, 0.7905, 0.4055], ["Si", 0.5034, 0.0188, 0.4078], ["Si", 0.7252, 0.2376, 0.407], ["Si", 0.5314, 0.5175, 0.4084], ["Si", 0.7358, 0.7271, 0.4071], ["Si", 0.1233, 0.3829, 0.3649], ["Si", 0.3736, 0.1311, 0.3654], ["Si", 0.1215, 0.8832, 0.3684], ["Si", 0.3779, 0.6267, 0.3703], ["Si", 0.6268, 0.3787, 0.365], ["Si", 0.8755, 0.1293, 0.3695], ["Si", 0.6266, 0.8787, 0.3698], ["Si", 0.8746, 0.6289, 0.3642], ["Si", 0.9986, 0.2509, 0.3259], ["Si", 0.2491, 0.0024, 0.3255], ["Si", 0.0026, 0.7548, 0.3258], ["Si", 0.255, 0.5044, 0.3263], ["Si", 0.4993, 0.254, 0.325], ["Si", 0.7533, 0.9996, 0.3273], ["Si", 0.5034, 0.7515, 0.3273], ["Si", 0.7522, 0.501, 0.3243], ["Si", 0.125, 0.125, 0.2844], ["Si", 0.375, 0.375, 0.2844], ["Si", 0.125, 0.625, 0.2844], ["Si", 0.375, 0.875, 0.2844], ["Si", 0.625, 0.125, 0.2844], ["Si", 0.875, 0.375, 0.2844], ["Si", 0.625, 0.625, 0.2844], ["Si", 0.875, 0.875, 0.2844], ["Si", 0.0, 0.0, 0.2437], ["Si", 0.25, 0.25, 0.2437], ["Si", 0.0, 0.5, 0.2437], ["Si", 0.25, 0.75, 0.2437], ["Si", 0.5, 0.0, 0.2437], ["Si", 0.75, 0.25, 0.2437], ["Si", 0.5, 0.5, 0.2437], ["Si", 0.75, 0.75, 0.2437], ["Si", 0.125, 0.375, 0.2031], ["Si", 0.375, 0.125, 0.2031], ["Si", 0.125, 0.875, 0.2031], ["Si", 0.375, 0.625, 0.2031], ["Si", 0.625, 0.375, 0.2031], ["Si", 0.875, 0.125, 0.2031], ["Si", 0.625, 0.875, 0.2031], ["Si", 0.875, 0.625, 0.2031], ["Si", 0.0, 0.25, 0.1625], ["Si", 0.25, 0.0, 0.1625], ["Si", 0.0, 0.75, 0.1625], ["Si", 0.25, 0.5, 0.1625], ["Si", 0.5, 0.25, 0.1625], ["Si", 0.75, 0.0, 0.1625], ["Si", 0.5, 0.75, 0.1625], ["Si", 0.75, 0.5, 0.1625], ["Si", 0.125, 0.125, 0.1219], ["Si", 0.375, 0.375, 0.1219], ["Si", 0.125, 0.625, 0.1219], ["Si", 0.375, 0.875, 0.1219], ["Si", 0.625, 0.125, 0.1219], ["Si", 0.875, 0.375, 0.1219], ["Si", 0.625, 0.625, 0.1219], ["Si", 0.875, 0.875, 0.1219], ["Si", 0.9986, 0.9988, 0.0786], ["Si", 0.2532, 0.2467, 0.0811], ["Si", 0.0049, 0.4962, 0.0824], ["Si", 0.2448, 0.7511, 0.081], ["Si", 0.5037, 0.9966, 0.0816], ["Si", 0.7494, 0.2488, 0.0784], ["Si", 0.5023, 0.4974, 0.0798], ["Si", 0.7505, 0.7493, 0.0806], ["Si", 0.1294, 0.371, 0.0408], ["Si", 0.3774, 0.1195, 0.0414], ["Si", 0.12, 0.871, 0.0364], ["Si", 0.3708, 0.6234, 0.0421], ["Si", 0.6223, 0.3738, 0.0353], ["Si", 0.8746, 0.1209, 0.0353], ["Si", 0.6241, 0.8703, 0.0386], ["Si", 0.8758, 0.6172, 0.043], ["Si", 0.9881, 0.2719, 0.9989], ["Si", 0.2726, 0.9796, 0.0003], ["Si", 0.016, 0.7097, 0.9998], ["Si", 0.2352, 0.5142, 0.0], ["Si", 0.5124, 0.2222, 0.9975], ["Si", 0.7201, 0.0151, 0.996], ["Si", 0.4713, 0.7651, 0.0016], ["Si", 0.7792, 0.4795, 0.9992], ["Mg", 0.6288, 0.39, 0.4946], ["O", 0.9184, 0.0702, 0.6414], ["Zn", 0.5397, 0.7416, 0.8431], ["O", 0.9063, 0.6988, 0.7826], ["O", 0.7892, 0.3782, 0.6794], ["O", 0.4927, 0.0689, 0.8848], ["O", 0.4102, 0.8319, 0.8168], ["Zn", 0.9082, 0.5682, 0.9207], ["Mg", 0.8761, 0.6305, 0.4863], ["O", 0.6247, 0.1239, 0.4088], ["Zn", 0.0516, 0.7039, 0.5637], ["Mg", 0.153, 0.852, 0.8824], ["Mg", 0.5451, 0.834, 0.631], ["Mg", 0.142, 0.3671, 0.9235], ["Mg", 0.4483, 0.3717, 0.7237], ["O", 0.018, 0.7416, 0.5059], ["O", 0.7909, 0.2086, 0.7635], ["Mg", 0.0099, 0.7536, 0.6578], ["Mg", 0.2328, 0.4558, 0.5531], ["Zn", 0.7455, 0.042, 0.6374], ["O", 0.1049, 0.3579, 0.6635], ["O", 0.9709, 0.9922, 0.4573], ["O", 0.0575, 0.2405, 0.9573], ["O", 0.049, 0.3001, 0.8071], ["Zn", 0.258, 0.8509, 0.7009], ["O", 0.1436, 0.109, 0.5987], ["Zn", 0.6499, 0.4862, 0.8624], ["Zn", 0.6792, 0.329, 0.7952], ["Mg", 0.9435, 0.343, 0.8563], ["Zn", 0.8155, 0.8508, 0.5737], ["O", 0.2184, 0.5565, 0.8067], ["Zn", 0.3406, 0.423, 0.4729], ["Mg", 0.8669, 0.8758, 0.4873], ["Mg", 0.2711, 0.032, 0.6341], ["O", 0.6308, 0.9498, 0.6706], ["Zn", 0.8869, 0.8708, 0.936], ["Zn", 0.8876, 0.6769, 0.7245], ["O", 0.9497, 0.7887, 0.6041], ["Zn", 0.6194, 0.124, 0.4795], ["O", 0.5745, 0.6597, 0.6474], ["O", 0.4587, 0.6915, 0.7457], ["Zn", 0.2318, 0.0504, 0.7558], ["Mg", 0.6178, 0.1826, 0.8602], ["O", 0.8842, 0.3763, 0.9871], ["Zn", 0.3174, 0.6932, 0.784], ["Zn", 0.6264, 0.8628, 0.5226], ["Mg", 0.639, 0.6443, 0.9247], ["O", 0.2757, 0.2904, 0.5306], ["O", 0.633, 0.6228, 0.4211], ["Zn", 0.7397, 0.048, 0.7928], ["Mg", 0.611, 0.5967, 0.758], ["O", 0.7872, 0.6039, 0.8797], ["O", 0.3745, 0.8186, 0.6573], ["O", 0.2405, 0.7702, 0.4525], ["Mg", 0.0916, 0.089, 0.9231], ["Zn", 0.7555, 0.3363, 0.622], ["Zn", 0.273, 0.7232, 0.6179], ["O", 0.088, 0.759, 0.8335], ["O", 0.1265, 0.1334, 0.4235], ["Zn", 0.1048, 0.906, 0.5177], ["O", 0.6081, 0.7892, 0.8911], ["Zn", 0.8949, 0.1006, 0.5117], ["Mg", 0.9109, 0.0494, 0.8615], ["Mg", 0.7313, 0.5703, 0.6628], ["Zn", 0.4512, 0.6622, 0.6879], ["Zn", 0.2682, 0.1284, 0.5575], ["O", 0.2745, 0.1021, 0.8081], ["O", 0.3605, 0.4901, 0.6874], ["O", 0.3823, 0.8983, 0.4124], ["O", 0.5423, 0.2179, 0.7046], ["Zn", 0.2977, 0.3783, 0.6437], ["Mg", 0.1677, 0.1928, 0.4868], ["Mg", 0.5131, 0.5583, 0.6014], ["Zn", 0.4973, 0.1971, 0.6494], ["O", 0.6326, 0.6149, 0.8156], ["Zn", 0.6298, 0.9579, 0.8973], ["O", 0.2727, 0.2788, 0.8936], ["Mg", 0.4312, 0.6467, 0.5233], ["O", 0.54, 0.2293, 0.8115], ["Zn", 0.9843, 0.8571, 0.8036], ["Mg", 0.0252, 0.5026, 0.6239], ["Mg", 0.3608, 0.8718, 0.5598], ["O", 0.2326, 0.0241, 0.5068], ["O", 0.1366, 0.9205, 0.6599], ["Zn", 0.4097, 0.3787, 0.917], ["O", 0.2807, 0.4763, 0.954], ["O", 0.6205, 0.1226, 0.9861], ["O", 0.4017, 0.0326, 0.5867], ["O", 0.7588, 0.7316, 0.5305], ["Zn", 0.4516, 0.3371, 0.5516], ["Mg", 0.8861, 0.3498, 0.4698], ["O", 0.1246, 0.6114, 0.9896], ["O", 0.5051, 0.6887, 0.9617], ["Mg", 0.3554, 0.9212, 0.4725], ["O", 0.4139, 0.7048, 0.5811], ["O", 0.9529, 0.723, 0.955], ["Mg", 0.1513, 0.6032, 0.861], ["O", 0.4483, 0.2487, 0.9544], ["O", 0.2804, 0.5542, 0.5056], ["Zn", 0.1616, 0.4052, 0.7797], ["O", 0.9211, 0.5891, 0.6689], ["Zn", 0.1717, 0.184, 0.8502], ["O", 0.0346, 0.4771, 0.8898], ["O", 0.065, 0.5055, 0.7374], ["Mg", 0.7005, 0.2907, 0.7193], ["O", 0.3708, 0.4317, 0.5946], ["O", 0.6946, 0.4978, 0.605], ["O", 0.9257, 0.3461, 0.6016], ["O", 0.6532, 0.9243, 0.5855], ["Zn", 0.8082, 0.6555, 0.827], ["Mg", 0.083, 0.6477, 0.7786], ["O", 0.3215, 0.1991, 0.6585], ["O", 0.151, 0.6313, 0.6458], ["O", 0.9885, 0.251, 0.506], ["O", 0.2302, 0.019, 0.8818], ["O", 0.5091, 0.5155, 0.8987], ["O", 0.2615, 0.2945, 0.4471], ["O", 0.0864, 0.1173, 0.728], ["O", 0.2469, 0.7045, 0.896], ["O", 0.0133, 0.5398, 0.4508], ["O", 0.9963, 0.9423, 0.9006], ["Zn", 0.3706, 0.9869, 0.8469], ["O", 0.5031, 0.4492, 0.4518], ["Zn", 0.5375, 0.042, 0.7136], ["O", 0.2315, 0.0485, 0.9599], ["O", 0.1894, 0.7521, 0.7436], ["Mg", 0.1918, 0.5538, 0.6976], ["Zn", 0.386, 0.2285, 0.792], ["O", 0.0109, 0.1888, 0.878], ["Mg", 0.0223, 0.215, 0.625], ["O", 0.8818, 0.3783, 0.4141], ["O", 0.3748, 0.8738, 0.9874], ["O", 0.9296, 0.0163, 0.8017], ["O", 0.9489, 0.9638, 0.5442], ["Zn", 0.717, 0.5662, 0.5526], ["O", 0.6055, 0.4196, 0.7498], ["Zn", 0.1977, 0.2424, 0.703], ["Mg", 0.3731, 0.63, 0.9257], ["O", 0.7255, 0.2665, 0.4577], ["O", 0.5451, 0.5067, 0.5352], ["O", 0.713, 0.6694, 0.7165], ["O", 0.733, 0.0468, 0.8535], ["O", 0.6412, 0.9491, 0.7553], ["Mg", 0.0426, 0.9546, 0.5999], ["O", 0.747, 0.9606, 0.9505], ["O", 0.1849, 0.8354, 0.5721], ["Mg", 0.1444, 0.6426, 0.4768], ["O", 0.9073, 0.846, 0.7007], ["Mg", 0.576, 0.0926, 0.5707], ["O", 0.8087, 0.7564, 0.4485], ["Mg", 0.9532, 0.4305, 0.6975], ["Mg", 0.7252, 0.8523, 0.7109], ["Zn", 0.9487, 0.3893, 0.5469], ["O", 0.5723, 0.2312, 0.5286], ["Mg", 0.351, 0.1214, 0.9191], ["O", 0.3718, 0.9752, 0.7306], ["Mg", 0.0005, 0.997, 0.6899], ["O", 0.7338, 0.0037, 0.5033], ["O", 0.4572, 0.8263, 0.5117], ["Zn", 0.4826, 0.8663, 0.7645], ["O", 0.7546, 0.5462, 0.9565], ["O", 0.0702, 0.522, 0.5661], ["Mg", 0.9701, 0.173, 0.774], ["O", 0.4835, 0.0373, 0.4572], ["O", 0.2945, 0.3099, 0.7494], ["O", 0.7455, 0.3387, 0.8499], ["O", 0.6422, 0.1877, 0.6176], ["O", 0.8145, 0.4674, 0.5102]]}, "definitions": "The barrier for holes is the channel's valence edge less the insulator's, and that for electrons is the insulator's conduction edge less the channel's. By our own rule, the glass's valence edge passes over one filled level for every 20 anions, which in oxides usually puts it 0.2 to 0.7 eV under the highest, and with nitrogen can put it further. Its conduction edge passes over up to as many empty levels that are spread over fewer than ten atoms.", "run_times": ["r²SCAN and HSE06 on the channel's crystal in our DFT code (8 atoms): 26 s on 16 vCPUs (Intel Xeon).", "melt, quench and vibrations of the glass with PET-MAD, 6 runs (136 atoms): 1,378 to 4,436 s each on 4 vCPUs (AMD EPYC, Intel Xeon).", "r²SCAN relaxation of the glass in our DFT code, 6 runs (136 atoms): 295 to 636 s each on 16 vCPUs (AMD EPYC, Intel Xeon).", "levels of the glass in our DFT code, once with HSE06 and twice with dielectric-dependent PBE0, 6 runs (136 atoms): 418 to 1,185 s each on 16 vCPUs (AMD EPYC, Intel Xeon).", "melt and quench of the insulator on the channel with PET-MAD, 10 runs (256 atoms): 845 to 4,415 s each on 16 vCPUs (AMD EPYC, Intel Xeon).", "r²SCAN relaxation of the stack in our DFT code, 10 runs (256 atoms): 125 to 517 s each on 16 vCPUs (AMD EPYC, Intel Xeon)."]}